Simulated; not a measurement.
{"formula": "LiSrTa2O6(OH)", "space_group": "Ama2", "property": "infrared spectrum", "method": {"name": "r²SCAN, from the harmonic vibrations at Γ and the Born charges", "program": "dft", "known_error": "In our tests of r²SCAN on 200 measured infrared and Raman lines of 41 crystals, half of the frequencies were within 1.6% and nine in ten within 7%, soft ones worst, but no intensity was compared with a measurement."}, "notes": ["By symmetry, the optical modes are 12A2, seen in Raman spectra alone; and 18A1 + 16B1 + 23B2, seen in both Raman and infrared spectra.", "Only a few kinds of bond are examined in naming a mode's motion, so it may also stretch others.", "The lines are at their harmonic, transverse frequencies, and a negative one is imaginary. Stability away from Γ wasn't calculated. Intensities are areas, averaged over directions and for a mole of the formula as it's written. A relative one has the largest as 100, and is null where symmetry forbids the line. Brackets give the direction of the field that is absorbed. Only the main shares of the kinetic energy are given.", "Harmonic stretches of bonds to H lie several per cent above the real ones.", "The values leave out spin–orbit coupling.", "The remaining notes are on the crystal's structure and ground state.", "The gap in r²SCAN is typically 20 to 30% too narrow, by our tests."], "caution": "Some of these results are doubtful; see the notes after them.", "structure": {"cell": {"a": 5.562, "b": 5.531, "c": 18.736}, "sites": [["Li", "4a", 0, 0, 0], ["Sr", "4b", 0.25, 0.2483, 0.2437], ["Ta", "4b", 0.25, 0.2489, 0.6316], ["Ta", "4b", 0.25, 0.2478, 0.8587], ["O", "4a", 0, 0, 0.1239], ["O", "4a", 0, 0, 0.346], ["O", "4a", 0, 0, 0.6433], ["O", "4a", 0, 0, 0.8323], ["O", "4b", 0.25, 0.2054, 0.9539], ["O", "4b", 0.25, 0.2311, 0.5242], ["O", "4b", 0.25, 0.2863, 0.7351], ["H", "4b", 0.25, 0.0777, 0.4992]], "relaxed_in": "r²SCAN", "starting_structure": "a calculated one from the Materials Cloud three-dimensional crystals database, as copied in the data set Massive Atomic Diversity"}, "values": {"infrared_active_lines": 57, "strongest_line_cm-1": null, "as_calculated_for_the_unstable_structure": {"strongest_line_cm-1": 596, "its_intensity_km_per_mol": 1786, "total_intensity_km_per_mol": 15702, "highest_polar_longitudinal_frequency_cm-1": 3684, "lines": [{"frequency_cm-1": -50, "symmetry": "B1 (∥ a)", "relative_intensity": 3, "raman_active": true, "kinetic_energy": "O 97%"}, {"frequency_cm-1": 65, "symmetry": "B1 (∥ a)", "relative_intensity": 11, "raman_active": true, "kinetic_energy": "Ta 92%"}, {"frequency_cm-1": 65, "symmetry": "B2 (∥ b)", "relative_intensity": 8, "raman_active": true, "kinetic_energy": "Ta 92%"}, {"frequency_cm-1": 104, "symmetry": "A2", "relative_intensity": null, "raman_active": true, "kinetic_energy": "O 93%"}, {"frequency_cm-1": 106, "symmetry": "A1 (∥ c)", "relative_intensity": 2, "raman_active": true, "kinetic_energy": "Ta 62%, O 33%"}, {"frequency_cm-1": 113, "symmetry": "B1 (∥ a)", "relative_intensity": 22, "raman_active": true, "kinetic_energy": "Sr 52%, O 43%"}, {"frequency_cm-1": 118, "symmetry": "A1 (∥ c)", "relative_intensity": 0, "raman_active": true, "kinetic_energy": "O 84%"}, {"frequency_cm-1": 121, "symmetry": "B2 (∥ b)", "relative_intensity": 0, "raman_active": true, "kinetic_energy": "Ta 87%"}, {"frequency_cm-1": 122, "symmetry": "B2 (∥ b)", "relative_intensity": 7, "raman_active": true, "kinetic_energy": "Sr 83%"}, {"frequency_cm-1": 125, "symmetry": "A2", "relative_intensity": null, "raman_active": true, "kinetic_energy": "Sr 77%"}, {"frequency_cm-1": 130, "symmetry": "B1 (∥ a)", "relative_intensity": 64, "raman_active": true, "kinetic_energy": "O 69%, Ta 22%"}, {"frequency_cm-1": 137, "symmetry": "B2 (∥ b)", "relative_intensity": 34, "raman_active": true, "kinetic_energy": "Sr 43%, Ta 36%, O 19%"}, {"frequency_cm-1": 141, "symmetry": "B2 (∥ b)", "relative_intensity": 36, "raman_active": true, "kinetic_energy": "Sr 49%, O 41%"}, {"frequency_cm-1": 141, "symmetry": "A1 (∥ c)", "relative_intensity": 0, "raman_active": true, "kinetic_energy": "Sr 79%, Ta 19%"}, {"frequency_cm-1": 144, "symmetry": "B1 (∥ a)", "relative_intensity": 9, "raman_active": true, "kinetic_energy": "O 67%, Sr 23%"}, {"frequency_cm-1": 160, "symmetry": "B2 (∥ b)", "relative_intensity": 3, "raman_active": true, "kinetic_energy": "Ta 74%, O 21%"}, {"frequency_cm-1": 160, "symmetry": "A2", "relative_intensity": null, "raman_active": true, "kinetic_energy": "O 67%, Ta 19%"}, {"frequency_cm-1": 164, "symmetry": "A1 (∥ c)", "relative_intensity": 1, "raman_active": true, "kinetic_energy": "Sr 79%, Ta 16%"}, {"frequency_cm-1": 184, "symmetry": "B1 (∥ a)", "relative_intensity": 2, "raman_active": true, "kinetic_energy": "O 87%"}, {"frequency_cm-1": 207, "symmetry": "A1 (∥ c)", "relative_intensity": 1, "raman_active": true, "kinetic_energy": "O 59%, Ta 31%"}, {"frequency_cm-1": 211, "symmetry": "B2 (∥ b)", "relative_intensity": 13, "raman_active": true, "kinetic_energy": "O 84%"}, {"frequency_cm-1": 224, "symmetry": "A2", "relative_intensity": null, "raman_active": true, "kinetic_energy": "O 90%"}, {"frequency_cm-1": 225, "symmetry": "A1 (∥ c)", "relative_intensity": 3, "raman_active": true, "kinetic_energy": "O 50%, Ta 40%"}, {"frequency_cm-1": 230, "symmetry": "A2", "relative_intensity": null, "raman_active": true, "kinetic_energy": "Ta 50%, O 43%"}, {"frequency_cm-1": 230, "symmetry": "B2 (∥ b)", "relative_intensity": 53, "raman_active": true, "kinetic_energy": "O 89%"}, {"frequency_cm-1": 238, "symmetry": "B1 (∥ a)", "relative_intensity": 55, "raman_active": true, "kinetic_energy": "O 93%"}, {"frequency_cm-1": 260, "symmetry": "B1 (∥ a)", "relative_intensity": 1, "raman_active": true, "kinetic_energy": "O 52%, Li 39%"}, {"frequency_cm-1": 266, "symmetry": "A2", "relative_intensity": null, "raman_active": true, "kinetic_energy": "Ta 43%, Li 29%, O 26%"}, {"frequency_cm-1": 268, "symmetry": "A1 (∥ c)", "relative_intensity": 51, "raman_active": true, "kinetic_energy": "O 48%, Li 34%, Ta 16%"}, {"frequency_cm-1": 268, "symmetry": "B2 (∥ b)", "relative_intensity": 0, "raman_active": true, "kinetic_energy": "O 92%"}, {"frequency_cm-1": 277, "symmetry": "B1 (∥ a)", "relative_intensity": 8, "raman_active": true, "kinetic_energy": "Li 71%, O 29%"}, {"frequency_cm-1": 285, "symmetry": "A1 (∥ c)", "relative_intensity": 4, "raman_active": true, "kinetic_energy": "Ta 60%, O 33%"}, {"frequency_cm-1": 296, "symmetry": "B1 (∥ a)", "relative_intensity": 3, "raman_active": true, "kinetic_energy": "O 97%"}, {"frequency_cm-1": 297, "symmetry": "A2", "relative_intensity": null, "raman_active": true, "kinetic_energy": "Ta 46%, Li 26%, O 25%"}, {"frequency_cm-1": 310, "symmetry": "A1 (∥ c)", "relative_intensity": 13, "raman_active": true, "kinetic_energy": "O 60%, Ta 32%"}, {"frequency_cm-1": 310, "symmetry": "A2", "relative_intensity": null, "raman_active": true, "kinetic_energy": "O 96%"}, {"frequency_cm-1": 313, "symmetry": "B2 (∥ b)", "relative_intensity": 28, "raman_active": true, "kinetic_energy": "O 88%"}, {"frequency_cm-1": 349, "symmetry": "B2 (∥ b)", "relative_intensity": 4, "raman_active": true, "kinetic_energy": "Li 60%, O 39%"}, {"frequency_cm-1": 356, "symmetry": "A2", "relative_intensity": null, "raman_active": true, "kinetic_energy": "O 47%, Li 30%, Ta 21%"}, {"frequency_cm-1": 366, "symmetry": "A2", "relative_intensity": null, "raman_active": true, "kinetic_energy": "O 97%"}, {"frequency_cm-1": 372, "symmetry": "A1 (∥ c)", "relative_intensity": 0, "raman_active": true, "kinetic_energy": "O 92%"}, {"frequency_cm-1": 383, "symmetry": "B1 (∥ a)", "relative_intensity": 10, "raman_active": true, "kinetic_energy": "Li 65%, O 33%"}, {"frequency_cm-1": 401, "symmetry": "A1 (∥ c)", "relative_intensity": 10, "raman_active": true, "kinetic_energy": "Li 43%, O 37%, Ta 19%"}, {"frequency_cm-1": 431, "symmetry": "A1 (∥ c)", "relative_intensity": 3, "raman_active": true, "kinetic_energy": "O 94%"}, {"frequency_cm-1": 431, "symmetry": "A2", "relative_intensity": null, "raman_active": true, "kinetic_energy": "O 97%"}, {"frequency_cm-1": 432, "symmetry": "B2 (∥ b)", "relative_intensity": 0, "raman_active": true, "kinetic_energy": "O 95%"}, {"frequency_cm-1": 447, "symmetry": "A1 (∥ c)", "relative_intensity": 4, "raman_active": true, "kinetic_energy": "O 93%"}, {"frequency_cm-1": 453, "symmetry": "B1 (∥ a)", "relative_intensity": 8, "raman_active": true, "kinetic_energy": "H 79%", "motion": "turns OH groups"}, {"frequency_cm-1": 465, "symmetry": "B2 (∥ b)", "relative_intensity": 2, "raman_active": true, "kinetic_energy": "O 87%"}, {"frequency_cm-1": 472, "symmetry": "B2 (∥ b)", "relative_intensity": 4, "raman_active": true, "kinetic_energy": "Li 72%, O 28%"}, {"frequency_cm-1": 537, "symmetry": "B2 (∥ b)", "relative_intensity": 8, "raman_active": true, "kinetic_energy": "O 78%", "motion": "stretches Ta–O"}, {"frequency_cm-1": 555, "symmetry": "A1 (∥ c)", "relative_intensity": 45, "raman_active": true, "kinetic_energy": "O 88%", "motion": "shifts OH groups"}, {"frequency_cm-1": 556, "symmetry": "B1 (∥ a)", "relative_intensity": 16, "raman_active": true, "kinetic_energy": "O 100%", "motion": "stretches Ta–O"}, {"frequency_cm-1": 567, "symmetry": "B2 (∥ b)", "relative_intensity": 28, "raman_active": true, "kinetic_energy": "O 99%", "motion": "stretches Ta–O"}, {"frequency_cm-1": 579, "symmetry": "B2 (∥ b)", "relative_intensity": 0, "raman_active": true, "kinetic_energy": "O 95%", "motion": "stretches Ta–O"}, {"frequency_cm-1": 590, "symmetry": "B1 (∥ a)", "relative_intensity": 15, "raman_active": true, "kinetic_energy": "O 99%", "motion": "stretches Ta–O"}, {"frequency_cm-1": 596, "symmetry": "B1 (∥ a)", "relative_intensity": 100, "raman_active": true, "kinetic_energy": "O 99%", "motion": "stretches Ta–O"}, {"frequency_cm-1": 601, "symmetry": "B2 (∥ b)", "relative_intensity": 85, "raman_active": true, "kinetic_energy": "O 98%", "motion": "stretches Ta–O"}, {"frequency_cm-1": 658, "symmetry": "A2", "relative_intensity": null, "raman_active": true, "kinetic_energy": "H 91%", "motion": "turns OH groups"}, {"frequency_cm-1": 670, "symmetry": "B1 (∥ a)", "relative_intensity": 0, "raman_active": true, "kinetic_energy": "O 95%", "motion": "stretches Ta–O"}, {"frequency_cm-1": 695, "symmetry": "A1 (∥ c)", "relative_intensity": 21, "raman_active": true, "kinetic_energy": "O 97%", "motion": "stretches Ta–O"}, {"frequency_cm-1": 750, "symmetry": "B2 (∥ b)", "relative_intensity": 0, "raman_active": true, "kinetic_energy": "H 61%, O 35%", "motion": "turns OH groups"}, {"frequency_cm-1": 792, "symmetry": "A1 (∥ c)", "relative_intensity": 3, "raman_active": true, "kinetic_energy": "H 86%", "motion": "turns OH groups"}, {"frequency_cm-1": 807, "symmetry": "B2 (∥ b)", "relative_intensity": 2, "raman_active": true, "kinetic_energy": "O 61%, H 32%", "motion": "stretches Ta–O"}, {"frequency_cm-1": 886, "symmetry": "A1 (∥ c)", "relative_intensity": 22, "raman_active": true, "kinetic_energy": "O 87%", "motion": "stretches Ta–O"}, {"frequency_cm-1": 911, "symmetry": "B2 (∥ b)", "relative_intensity": 0, "raman_active": true, "kinetic_energy": "O 99%", "motion": "stretches Ta–O"}, {"frequency_cm-1": 954, "symmetry": "B2 (∥ b)", "relative_intensity": 0, "raman_active": true, "kinetic_energy": "O 100%", "motion": "stretches Ta–O"}, {"frequency_cm-1": 3676, "symmetry": "B2 (∥ b)", "relative_intensity": 19, "raman_active": true, "kinetic_energy": "H 94%", "motion": "stretches O–H"}, {"frequency_cm-1": 3676, "symmetry": "A1 (∥ c)", "relative_intensity": 32, "raman_active": true, "kinetic_energy": "H 94%", "motion": "stretches O–H"}]}}, "ground_state": {"method": "r²SCAN", "program": "dft", "energy_above_hull_meV_per_atom": 19, "magnetic_order": "none"}, "notes_on_the_results": {"notes": ["The second strongest line, at 601 cm⁻¹, is 85% as strong as the strongest, so a small error could make them change places. No line or strength counts as a value, since the structure is unstable.", "The Born charges, as means over directions and each element's atoms, are 1.16 for Li, 2.37 for Sr, 6.99 for Ta, −2.58 for O and 0.53 for H. A line's dipole needn't follow from the mean Born charges, since their principal values run from 5.31 to 8.26 for Ta, from −6.12 to −1.14 for O and from 0.34 to 0.89 for H.", "An imaginary frequency means that in r²SCAN the crystal would distort along that vibration. Moving the atoms along the vibration at 50i cm⁻¹ would lower the space group to Cc."]}, "run_times": {"this_property": ["r²SCAN DFPT Γ-point phonons, permittivity and Born charges with their ground state (24 atoms, 75 k-points, further k-points of its own for the field's response): 1.7 min on 16 vCPUs (AMD EPYC)."]}}